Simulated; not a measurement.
{"formula": "Li4LaBi2", "space_group": "P4_2/mnm", "property": "magnetic ground state among collinear orders", "method": {"name": "r²SCAN", "program": "dft", "known_error": "On metals with no moment on V to Ni or in an f shell in our tests, it told rightly whether a magnet has a net moment or is an antiferromagnet in 4 of 7, gave moments to 7 of 18 that have no magnetic order, and made weak magnets' moments several times too large. Its competing phases and elements may have used any of our builds. Put on one zero, their energies agreed within 0.13 meV per atom in nine of ten, but about one magnetic run in fifty ended in another state."}, "notes": ["The moments are spins alone, and a site's is that within a sphere whose radius is about 0.4 of its atom's shortest bond.", "The values with spin–orbit coupling rest on a further run, with no atom moved and the spins started along c. All the others leave it out."], "caution": "Some of these results are doubtful; see the notes after them.", "values": {"magnetic_order": "ferromagnetic", "kind_of_order_is_decided_in_this_method": true, "net_moment_μB_per_formula_unit": 0.78, "magnetisation_T": 0.055, "site_moments_μB": {"Li": 0.04, "La": 0.19}, "spin_polarisation_at_fermi_level_percent": -4, "with_spin_orbit": {"sizes_of_spin_moments_μB": {"La": 0.17}, "net_spin_moment_μB_per_formula_unit": 0.77}, "without_it_on_the_same_k_points": {"sizes_of_spin_moments_μB": {"La": 0.17}, "net_spin_moment_μB_per_formula_unit": 0.75}, "list_of_orders": [{"order": "parallel spins", "energy_meV_per_magnetic_atom": 0}, {"order": "no moments", "energy_meV_per_magnetic_atom": 16.0}]}, "structure": {"cell": {"a": 8.483, "c": 4.609}, "sites": [["Li", "8i", 0.161, 0.5973, 0], ["La", "2a", 0, 0, 0], ["Bi", "4f", 0.2882, 0.2882, 0]], "relaxed_in": "r²SCAN", "starting_structure": "a calculated one from the Alexandria database"}, "ground_state": {"method": "r²SCAN", "program": "dft", "energy_above_hull_meV_per_atom": 30}, "notes_on_the_results": {"notes": ["By their coarse meshes of k-points, the list's energies can be several meV off.", "The polarisation is averaged over about 0.1 eV, and is negative since it favours the minority spin.", "DFT often gives a metal weak moments that the real one lacks, so this one's may not be real.", "This is the lowest state found from five collinear starts. The list's distances and energies, per La, are from rougher runs with fewer k-points, on the structure relaxed from parallel spins. With the full k-points, and relaxed only where that promised a gain, the best other state lies 16.1 meV per La higher. Most of the moment lies outside the spheres of the atoms that count as magnetic, so these energies aren't couplings between those atoms' spins.", "It isn't a half-metal: the minority spin has a gap of 0.63 eV, but the Fermi level lies 0.27 eV above it."]}}